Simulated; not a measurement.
{"formula": "ZnO2", "space_group": "Pa-3", "property": "shifts of the vibrations at Γ with pressure", "method": {"name": "harmonic modes at Γ, from force constants by perturbation theory in r²SCAN, in cells with 2% less and more volume, with the shape and atoms relaxed", "program": "The DFT code, with our own scripts for the modes and their slopes", "known_error": "In our tests on 14 insulators without moments, half of 62 measured slopes, all under 10 cm⁻¹ per GPa, were met within 0.4, and nine in ten within 1.1."}, "notes": ["A Grüneisen parameter is −d ln ν/d ln V, and a slope is that times the frequency over the bulk modulus, both at zero pressure and 0 K.", "In our tests, two codes' Grüneisen parameters differed by up to 0.15 for lines above 170 cm⁻¹, and mostly by up to 0.4 for those from 90 to 150, and none under 90 was compared. For a line near 90 cm⁻¹ that pressure softens fast, they were −5.9 and −4.4.", "Polar modes are taken at their transverse frequencies.", "The remaining notes are on the crystal's structure and ground state.", "The gap in r²SCAN is typically 20 to 30% too narrow, by our tests."], "caution": "The crystal's structure or ground state is in some doubt; see the notes after the results.", "structure": {"cell": {"a": 4.873}, "sites": [["Zn", "4a", 0, 0, 0], ["O", "8c", 0.4122, 0.4122, 0.4122]], "relaxed_in": "r²SCAN", "starting_structure": "a calculated one from the Materials Project"}, "values": {"highest_mode_slope_cm-1_per_GPa": 3.4, "highest_mode_gruneisen_parameter": 0.63, "least_gruneisen_parameter_of_modes_from_50_cm-1": 0.1, "modes": [{"frequency_cm-1": 132, "symmetry": "Eu", "allowed_in": "neither Raman nor infrared", "gruneisen_parameter": 0.1, "slope_cm-1_per_GPa": 0.1, "kinetic_energy_and_motion": "Zn 89%"}, {"frequency_cm-1": 132, "symmetry": "Tu", "allowed_in": "infrared", "gruneisen_parameter": 0.2, "slope_cm-1_per_GPa": 0.1, "kinetic_energy_and_motion": "Zn 88%"}, {"frequency_cm-1": 147, "symmetry": "Au", "allowed_in": "neither Raman nor infrared", "gruneisen_parameter": 0.8, "slope_cm-1_per_GPa": 0.7, "kinetic_energy_and_motion": "Zn 86%"}, {"frequency_cm-1": 196, "symmetry": "Tu", "allowed_in": "infrared", "gruneisen_parameter": 0.9, "slope_cm-1_per_GPa": 1.1, "kinetic_energy_and_motion": "Zn 92%"}, {"frequency_cm-1": 263, "symmetry": "Tu", "allowed_in": "infrared", "gruneisen_parameter": 1.93, "slope_cm-1_per_GPa": 3.1, "kinetic_energy_and_motion": "O 63%, Zn 37%; shifts O₂ groups"}, {"frequency_cm-1": 301, "symmetry": "Au", "allowed_in": "neither Raman nor infrared", "gruneisen_parameter": 1.2, "slope_cm-1_per_GPa": 2.2, "kinetic_energy_and_motion": "O 86%; shifts O₂ groups"}, {"frequency_cm-1": 340, "symmetry": "Tu", "allowed_in": "infrared", "gruneisen_parameter": 2.2, "slope_cm-1_per_GPa": 4.5, "kinetic_energy_and_motion": "O 89%; shifts O₂ groups"}, {"frequency_cm-1": 365, "symmetry": "Eu", "allowed_in": "neither Raman nor infrared", "gruneisen_parameter": 2.37, "slope_cm-1_per_GPa": 5.3, "kinetic_energy_and_motion": "O 89%; shifts O₂ groups"}, {"frequency_cm-1": 395, "symmetry": "Tg", "allowed_in": "Raman", "gruneisen_parameter": 1.0, "slope_cm-1_per_GPa": 2.4, "kinetic_energy_and_motion": "O 100%; turns O₂ groups"}, {"frequency_cm-1": 411, "symmetry": "Eg", "allowed_in": "Raman", "gruneisen_parameter": 0.93, "slope_cm-1_per_GPa": 2.3, "kinetic_energy_and_motion": "O 100%; turns O₂ groups"}, {"frequency_cm-1": 421, "symmetry": "Tu", "allowed_in": "infrared", "gruneisen_parameter": 1.81, "slope_cm-1_per_GPa": 4.6, "kinetic_energy_and_motion": "O 96%; shifts O₂ groups"}, {"frequency_cm-1": 468, "symmetry": "Tg", "allowed_in": "Raman", "gruneisen_parameter": 1.04, "slope_cm-1_per_GPa": 3.0, "kinetic_energy_and_motion": "O 100%; turns O₂ groups"}, {"frequency_cm-1": 881, "symmetry": "Tg", "allowed_in": "Raman", "gruneisen_parameter": 0.62, "slope_cm-1_per_GPa": 3.3, "kinetic_energy_and_motion": "O 100%; stretches O–O"}, {"frequency_cm-1": 882, "symmetry": "Ag", "allowed_in": "Raman", "gruneisen_parameter": 0.63, "slope_cm-1_per_GPa": 3.4, "kinetic_energy_and_motion": "O 100%; stretches O–O"}], "bulk_modulus_GPa": 164}, "measured": ["Measured on ZnO2 (Pa-3): bulk modulus 174 GPa (nanostructure, compression to 36 GPa at room temperature)."], "ground_state": {"method": "r²SCAN", "program": "dft", "energy_above_hull_meV_per_atom": 213, "magnetic_order": "none"}, "notes_on_the_results": {"notes": ["A separate calculation of its harmonic spectrum, by frozen waves, found no imaginary mode at its own wavevectors.", "The remaining notes are on the crystal's structure and ground state.", "Learned potentials relaxed some other structures of this formula and put them higher, and DFT didn't calculate them, so one may still be lower."]}, "run_times": {"this_property": ["r²SCAN relaxation in a fixed cell, 3 runs (12 atoms, 432 k-points): from 5 s to 8 s (both of those: 3 steps) on 16 vCPUs (AMD EPYC), summing to 19 s.", "r²SCAN DFPT Γ-point phonons with their ground state, 3 runs (12 atoms, 5×5×5 k-mesh): 11 to 13 s each on 16 vCPUs (AMD EPYC), summing to 36 s.", "Together these used 15 vCPU-minutes."]}}